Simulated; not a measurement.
{"formula": "CuAs2O4", "space_group": "P4_2/mbc", "property": "the optical frequencies, with the atoms that move in each", "method": {"name": "lattice dynamics at Γ, starting from the crystal as relaxed in PBE0", "program": "our DFT code", "as_run": ["Our DFT code calculated the vibrations at Γ by perturbation theory in PBE0, for the relaxed crystal, in its magnetic order. The force constants come from a coarser k-mesh than usual, on which soft polar vibrations come out too soft."], "in_general": "The harmonic frequencies at the zone centre of the primitive cell are calculated in the ground state's own method and magnetic order, for a metal or an insulator. They leave out the longitudinal shift, anharmonicity and the rest of the zone, so they can't show that a crystal is stable. Against 15 or more crystals' measurements, r²SCAN's and HSE06's highest frequency was typically 2 or 3% off, more if soft. Our DFT code gives the force constants, or VASP the forces on displaced atoms, from which our own scripts take them. The scripts impose the crystal's symmetry and the acoustic sum rule, and find the modes."}, "notes": ["Our DFT code calculated the vibrations at Γ by perturbation theory in PBE0, for the relaxed crystal, in its magnetic order. The force constants come from a coarser k-mesh than usual, on which soft polar vibrations come out too soft."], "caution": "Some of these results are doubtful; see the notes after them.", "values": {"lowest_optical_vibration_at_Γ_in_cm⁻¹": null, "highest_vibration_at_Γ_without_the_longitudinal_shift_in_cm⁻¹": null}, "structure": {"cell": {"a": 8.856, "c": 5.561}, "sites": [["Cu", "4d", 0, 0.5, 0.25], ["As", "8h", 0.1571, 0.2084, 0], ["O", "8g", 0.2112, 0.7112, 0.25], ["O", "8h", 0.1155, 0.4028, 0]], "relaxed_in": "PBE0", "starting_structure": "a measured one from the Crystallography Open Database"}, "notes_on_the_results": {"notes": ["This tool's values are printed only as calculated, and are too unsure to count as results. It has a soft vibration that may be polar, which may need a finer k-mesh than is used for a cell of this size.", "Optical vibrations at Γ in cm⁻¹, each with the element that has the largest share of its kinetic energy: 27 (72% As), 48 (×2, 65% As), 54 (68% As), 56 (×2, 56% Cu), 58 (74% As), 64 (×2, 67% As), 65 (68% O), 82 (59% O), 98 (×2, 82% Cu), 114 (64% As), 124 (×2, 90% O), 126 (×2, 58% O), 126 (66% As), 131 (68% As), 133 (68% As), 167 (52% O), 175 (55% O), 178 (55% As), 181 (×2, 61% As), 194 (×2, 61% Cu), 196 (62% As), 228 (56% O), 241 (57% O), 253 (70% As), 256 (×2, 35% O), 263 (76% As), 276 (×2, 52% As), 276 (×2, 65% O), 315 (58% O), 337 (50% O), 376 (52% O), 386 (×2, 81% O), 396 (57% O), 416 (×2, 40% O), 419 (×2, 99% O), 427 (43% O), 442 (51% O), 442 (70% O), 453 (×2, 72% O), 465 (78% O), 501 (80% O), 507 (86% O), 508 (×2, 86% O), 508 (85% O), 514 (×2, 75% O), 524 (77% O), 525 (76% O), 541 (81% O), 583 (×2, 93% O), 588 (99% O), 596 (100% O), 612 (×2, 88% O), 655 (90% O), 669 (92% O), 738 (×2, 89% O), 779 (×2, 90% O), 786 (91% O), 803 (91% O), 816 (90% O), 830 (90% O). In a polar crystal these are the transverse frequencies.", "Each element's frequency in cm⁻¹, if one of its atoms moved in every primitive cell, all in step, with the other atoms held, as a root mean square over sites and directions: Cu 258, As 292 and O 491. The root mean square of all the frequencies at Γ, with the three acoustic ones as zero, is 414 cm⁻¹."]}, "run_times": {"this_calculation": ["Our DFT code, PBE0 DFPT Γ-point phonons with their ground state (28 atoms, 8 k-points, spin-polarised): 47 min on 32 vCPUs (AMD EPYC)."]}}